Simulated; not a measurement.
{"material": "amorphous SiO₂/largely crystalline HfO₂ with an oxide layer of 75% Nb and 25% Ge", "family": "dipole layers between amorphous silica and largely crystalline hafnia", "design": {"dopant": "Ge", "codopant": "Nb", "share": 75}, "added_cations_1e14_per_cm2": {"Ge": 1.81, "Nb": 5.44}, "method": "Learned potentials made this structure. NEP89 quenched the two films, and PET-MAD relaxed them, and then, with every mass set to 25 u, melted the middle of the stack at 5000 K, held it at 3200 K for 4.5 ps, cooled it to 1400 K in 9 ps and then to 100 K, and relaxed it. r²SCAN at 500 eV (PAW, Γ point, dipole correction) then relaxed it for up to 12 steps, towards 0.12 eV/Å. Atoms tagged 0 stayed where the potentials put them, and those tagged 2 moved as one body. The undoped stacks' and crystalline oxides' values were calculated beforehand in the DFT code, with the same PAW files. A threshold shift is the vacuum step of a blank, which is the same stack with a layer of HfO₂, less this stack's.", "check_against_measurements": "This method missed its check: for six elements, differences between mean shifts were 0.32 V off, where 0.25 was allowed and predicting no change gives 0.44. That supports a large change's direction, and not its size. The other quantities are unchecked. No measured shift was compared for Ge. No measured shift was compared for Nb.", "limits": "There is no silicon channel, gate metal or fixed charge, and the layer was put at the interface by hand. The potentials have no explicit long-range electrostatics. PET-MAD's energies favour large dipoles more than r²SCAN's do, so it probably exaggerates differences between layers. The slab's free faces can set its gap. The melt's height is fixed by an assumed volume for each oxide, which the added thickness mostly repeats.", "note": "This is one small glass. Its step scatters from glass to glass by 0.6 to 1.2 V, depending on the layer, so only the mean of many is a prediction. A state's shares are as the DFT code divides it among the atoms, and another division would give other shares.", "zero_of_the_shifts": "The blank only adds HfO₂ to HfO₂, which should shift nothing, yet its vacuum step lies 0.26 ± 0.05 V from that of the stack with no layer, for an unknown cause. So the zero of these shifts is unsure by about that much, and those from the blank were mostly more negative than the measured ones. This layer's mean shift is negative from the blank and positive from the stack with no layer, so the calculation doesn't show which way it moves a threshold.", "threshold_shift_of_all_cells_V": {"mean": -0.16, "standard_error": 0.061, "cells": 126, "mean_from_the_stack_with_no_layer": 0.1}, "r2SCAN": {"vacuum_step_hafnia_less_silica_eV": -2.002, "slab_gap_eV": 3.078, "highest_filled_state_shares": {"O": 0.95, "Si": 0.04, "Hf": 0.0, "Nb": 0.01, "Ge": 0.0}, "lowest_empty_state_shares": {"O": 0.31, "Si": 0.0, "Hf": 0.08, "Nb": 0.61, "Ge": 0.0}, "threshold_shift_V": 0.443, "largest_force_left_eV_per_angstrom": 0.088, "dopants": {"Ge": {"effective_coordination_number": 4.86, "oxygen_bond_angstrom": 1.81, "share_of_its_oxygens_on_Si": 0.0, "share_of_its_oxygens_on_Hf": 0.9}, "Nb": {"effective_coordination_number": 4.68, "oxygen_bond_angstrom": 1.916, "share_of_its_oxygens_on_Si": 0.33, "share_of_its_oxygens_on_Hf": 0.52}}, "Si_O_Si_bridges": 43, "oxygens_on_one_Si": 10, "O_O_bonds": 0}, "structure_from_the_learned_potentials": {"cell_angstrom": [10.5, 10.5, 30.0], "elements": "O O Si O O O O Si Si O O Si O O O Si O O Si Si Si O O Si O O O Si O O Si Si O O O O O Si Si O O O Si Si O O Si O O Si O O O O O O O O O Si O Si Si O O O O Si Si O O Si O Hf O Hf O Hf Hf O O Hf Hf O O O O Hf O O O O O O O Hf O Hf O Hf O Hf O O Hf O O Hf O O O Hf O Hf O O O O O Hf O O O Hf O O O O Hf Hf O Hf Hf Hf O O O Hf O O O O O Hf Nb O O Nb O O O Nb O O O O O Nb O O O O O Nb O O O O Nb Ge Ge", "tags": "011101000101001110010010000011001100010010101110111010100001101011110111112211121121222211222112111112122111222222221111121112121221121222211222111111111111111111111111111", "positions_angstrom": [[2.293, 9.936, 7.41], [7.758, 0.768, 10.356], [4.383, 9.753, 11.958], [2.809, 6.172, 10.462], [10.026, 10.475, 7.616], [9.604, 6.696, 12.726], [7.614, 9.796, 6.307], [3.198, 8.731, 6.816], [0.568, 2.601, 8.883], [2.791, 2.528, 13.369], [9.346, 1.275, 5.519], [2.67, 1.035, 13.902], [1.461, 1.271, 8.891], [9.196, 4.045, 5.65], [5.379, 3.308, 12.854], [6.49, 5.987, 9.97], [7.318, 7.474, 20.024], [6.15, 9.936, 8.462], [1.002, 10.329, 8.31], [6.623, 4.063, 12.084], [3.392, 6.002, 7.692], [3.493, 7.612, 7.969], [6.848, 5.433, 12.937], [0.441, 7.893, 6.016], [5.853, 1.203, 6.501], [0.282, 7.858, 7.657], [1.754, 5.787, 7.759], [6.083, 5.442, 6.958], [8.018, 6.329, 10.418], [5.262, 0.16, 10.9], [0.398, 6.431, 8.468], [9.341, 2.633, 6.439], [6.161, 4.523, 10.575], [3.406, 3.923, 11.361], [2.081, 8.043, 5.744], [0.166, 2.857, 7.341], [4.703, 9.292, 6.334], [2.868, 4.584, 10.002], [6.062, 10.117, 6.846], [10.09, 9.16, 5.434], [3.454, 4.702, 14.183], [6.029, 2.026, 8.961], [3.943, 7.098, 11.151], [9.2, 10.286, 6.21], [0.963, 9.452, 9.656], [1.498, 3.815, 9.538], [10.021, 0.631, 13.668], [9.614, 5.577, 7.872], [9.651, 1.096, 12.167], [3.795, 3.681, 12.922], [9.77, 2.463, 9.896], [6.267, 6.156, 8.401], [3.549, 8.656, 11.081], [4.55, 5.86, 6.491], [1.084, 0.766, 14.048], [10.116, 6.56, 5.504], [7.469, 5.895, 6.184], [5.995, 3.833, 6.962], [8.076, 2.392, 7.419], [6.282, 0.56, 9.695], [3.295, 0.148, 12.725], [9.087, 5.544, 6.295], [8.748, 1.872, 11.039], [3.85, 4.76, 8.662], [9.292, 8.574, 10.892], [1.083, 8.455, 12.097], [5.411, 7.064, 10.474], [0.372, 8.37, 10.637], [6.465, 2.39, 7.444], [7.875, 3.029, 11.829], [0.412, 6.834, 10.008], [8.528, 7.323, 11.593], [6.368, 4.753, 20.878], [8.224, 1.085, 20.535], [4.638, 0.486, 22.556], [8.13, 1.748, 24.135], [4.924, 7.269, 18.938], [1.128, 5.723, 20.38], [3.529, 0.465, 17.245], [6.376, 2.899, 24.564], [2.054, 1.19, 18.373], [2.904, 3.151, 18.96], [9.876, 4.334, 23.033], [6.639, 8.507, 17.323], [4.638, 5.736, 22.55], [9.883, 0.458, 24.509], [1.127, 0.492, 22.552], [4.632, 6.996, 24.132], [3.519, 6.395, 16.936], [8.582, 10.442, 16.634], [9.886, 8.149, 24.562], [8.134, 8.464, 22.749], [4.635, 8.463, 22.744], [6.154, 9.76, 20.974], [8.034, 6.596, 16.544], [4.631, 1.748, 24.135], [6.273, 1.87, 20.494], [4.504, 5.81, 20.45], [9.806, 9.858, 20.802], [6.235, 3.245, 18.85], [2.894, 9.166, 17.058], [1.128, 1.749, 24.134], [1.712, 6.913, 14.393], [1.127, 3.216, 22.742], [1.129, 6.999, 24.129], [2.99, 9.887, 20.958], [1.092, 3.989, 19.154], [6.031, 6.547, 17.142], [6.387, 0.458, 24.507], [4.63, 3.21, 22.74], [2.88, 5.706, 24.494], [9.883, 9.586, 23.036], [8.126, 5.742, 22.552], [2.879, 4.329, 23.03], [8.128, 3.215, 22.744], [1.122, 5.739, 22.549], [4.78, 9.958, 18.801], [2.879, 4.553, 20.882], [2.901, 1.905, 20.612], [10.022, 6.272, 17.158], [2.801, 6.988, 20.361], [2.88, 8.146, 24.56], [4.598, 1.933, 18.474], [4.574, 0.697, 20.469], [9.856, 4.496, 20.923], [6.381, 5.706, 24.508], [9.89, 2.517, 17.564], [6.38, 8.148, 24.566], [2.842, 7.767, 18.397], [6.386, 9.582, 23.038], [8.138, 0.491, 22.553], [1.381, 0.462, 20.311], [8.126, 5.657, 20.254], [6.379, 4.333, 23.034], [1.162, 6.61, 18.414], [9.878, 2.9, 24.562], [2.88, 0.457, 24.502], [8.132, 6.996, 24.136], [2.879, 2.898, 24.56], [6.807, 5.166, 18.39], [10.2, 1.79, 20.185], [1.132, 8.466, 22.738], [9.877, 5.708, 24.504], [2.883, 9.582, 23.035], [0.312, 7.778, 13.714], [7.031, 2.504, 17.043], [7.764, 10.351, 19.068], [5.925, 7.172, 13.478], [4.492, 4.414, 18.998], [8.171, 2.981, 19.59], [9.358, 8.129, 18.11], [2.577, 5.174, 15.789], [4.285, 6.564, 12.653], [9.993, 7.046, 20.567], [9.335, 5.062, 18.615], [9.177, 1.692, 14.654], [0.703, 5.126, 16.037], [6.466, 8.967, 19.229], [7.198, 8.474, 14.74], [10.052, 7.71, 15.626], [1.222, 9.165, 19.24], [5.596, 6.48, 15.222], [9.713, 9.569, 14.035], [8.63, 1.759, 16.459], [7.293, 7.927, 12.358], [3.392, 0.901, 15.351], [5.163, 8.951, 13.125], [2.871, 3.716, 16.89], [8.346, 8.58, 16.039], [10.119, 8.525, 19.614], [9.915, 3.36, 19.235]]}, "structure_after_r2SCAN": {"cell_angstrom": [10.5, 10.5, 30.0], "elements": "O O Si O O O O Si Si O O Si O O O Si O O Si Si Si O O Si O O O Si O O Si Si O O O O O Si Si O O O Si Si O O Si O O Si O O O O O O O O O Si O Si Si O O O O Si Si O O Si O Hf O Hf O Hf Hf O O Hf Hf O O O O Hf O O O O O O O Hf O Hf O Hf O Hf O O Hf O O Hf O O O Hf O Hf O O O O O Hf O O O Hf O O O O Hf Hf O Hf Hf Hf O O O Hf O O O O O Hf Nb O O Nb O O O Nb O O O O O Nb O O O O O Nb O O O O Nb Ge Ge", "tags": "011101000101001110010010000011001100010010101110111010100001101011110111112211121121222211222112111112122111222222221111121112121221121222211222111111111111111111111111111", "positions_angstrom": [[2.293, 9.936, 7.41], [7.748, 0.736, 10.332], [4.351, 9.704, 11.848], [2.774, 6.12, 10.456], [10.026, 10.475, 7.616], [9.583, 6.628, 12.652], [7.614, 9.796, 6.307], [3.198, 8.731, 6.816], [0.568, 2.601, 8.883], [2.794, 2.4, 13.242], [9.346, 1.275, 5.519], [2.615, 0.914, 13.772], [1.461, 1.271, 8.891], [9.196, 4.045, 5.65], [5.406, 3.167, 12.757], [6.516, 5.906, 9.952], [7.154, 7.243, 19.863], [6.15, 9.936, 8.462], [1.002, 10.329, 8.31], [6.639, 3.968, 12.015], [3.392, 6.002, 7.692], [3.493, 7.612, 7.969], [6.782, 5.36, 12.849], [0.441, 7.893, 6.016], [5.853, 1.203, 6.501], [0.282, 7.858, 7.657], [1.754, 5.787, 7.759], [6.083, 5.442, 6.958], [8.035, 6.298, 10.369], [5.231, 0.17, 10.861], [0.398, 6.431, 8.468], [9.341, 2.633, 6.439], [6.246, 4.404, 10.484], [3.456, 3.854, 11.283], [2.081, 8.043, 5.744], [0.166, 2.857, 7.341], [4.703, 9.292, 6.334], [2.86, 4.552, 9.974], [6.062, 10.117, 6.846], [10.09, 9.16, 5.434], [3.483, 4.556, 14.081], [6.029, 2.026, 8.961], [3.909, 7.042, 11.128], [9.2, 10.286, 6.21], [0.977, 9.448, 9.656], [1.481, 3.812, 9.531], [9.985, 0.502, 13.581], [9.614, 5.577, 7.872], [9.674, 0.972, 12.073], [3.823, 3.543, 12.827], [9.766, 2.448, 9.883], [6.267, 6.156, 8.401], [3.578, 8.6, 10.931], [4.55, 5.86, 6.491], [1.031, 0.708, 13.994], [10.116, 6.56, 5.504], [7.469, 5.895, 6.184], [5.995, 3.833, 6.962], [8.076, 2.392, 7.419], [6.27, 0.561, 9.676], [3.179, 0.01, 12.588], [9.087, 5.544, 6.295], [8.763, 1.815, 11.007], [3.85, 4.76, 8.662], [9.302, 8.562, 10.872], [1.106, 8.384, 12.078], [5.419, 6.908, 10.562], [0.383, 8.356, 10.622], [6.465, 2.39, 7.444], [7.923, 2.964, 11.839], [0.412, 6.821, 10.006], [8.528, 7.301, 11.536], [6.189, 4.515, 20.706], [8.03, 0.846, 20.343], [4.456, 0.263, 22.366], [7.948, 1.525, 23.945], [4.802, 7.03, 18.751], [0.976, 5.502, 20.183], [3.356, 0.213, 17.06], [6.194, 2.676, 24.374], [1.872, 0.953, 18.168], [2.728, 2.919, 18.717], [9.694, 4.111, 22.843], [6.556, 8.291, 17.177], [4.455, 5.513, 22.36], [9.701, 0.235, 24.319], [0.944, 0.269, 22.362], [4.45, 6.773, 23.942], [3.328, 6.182, 16.779], [8.495, 10.271, 16.521], [9.703, 7.926, 24.372], [7.951, 8.241, 22.559], [4.453, 8.24, 22.554], [5.968, 9.531, 20.789], [7.944, 6.365, 16.363], [4.449, 1.525, 23.945], [6.084, 1.64, 20.322], [4.346, 5.555, 20.25], [9.598, 9.624, 20.62], [6.066, 2.986, 18.66], [2.662, 8.941, 16.837], [0.945, 1.526, 23.944], [1.648, 6.655, 14.302], [0.945, 2.993, 22.552], [0.947, 6.776, 23.939], [2.81, 9.663, 20.772], [0.928, 3.75, 18.988], [5.993, 6.331, 16.965], [6.204, 0.235, 24.317], [4.448, 2.987, 22.55], [2.697, 5.483, 24.304], [9.701, 9.363, 22.846], [7.944, 5.519, 22.362], [2.696, 4.106, 22.84], [7.945, 2.992, 22.554], [0.939, 5.516, 22.359], [4.534, 9.653, 18.625], [2.716, 4.328, 20.698], [2.716, 1.674, 20.403], [9.909, 6.019, 16.98], [2.656, 6.748, 20.166], [2.698, 7.923, 24.37], [4.429, 1.652, 18.302], [4.381, 0.466, 20.274], [9.681, 4.254, 20.74], [6.198, 5.484, 24.318], [9.726, 2.338, 17.388], [6.198, 7.925, 24.376], [2.705, 7.573, 18.218], [6.204, 9.359, 22.848], [7.956, 0.268, 22.363], [1.202, 0.252, 20.106], [7.951, 5.415, 20.062], [6.196, 4.11, 22.844], [1.013, 6.405, 18.25], [9.696, 2.677, 24.372], [2.698, 0.234, 24.312], [7.95, 6.773, 23.946], [2.697, 2.675, 24.37], [6.673, 4.917, 18.247], [10.018, 1.551, 19.988], [0.95, 8.243, 22.548], [9.694, 5.485, 24.314], [2.701, 9.359, 22.845], [0.314, 7.645, 13.648], [6.847, 2.3, 16.857], [7.531, 10.141, 18.881], [5.873, 7.117, 13.363], [4.331, 4.152, 18.809], [7.991, 2.742, 19.408], [9.19, 7.901, 17.955], [2.454, 4.977, 15.611], [4.158, 6.577, 12.663], [9.83, 6.808, 20.394], [9.186, 4.839, 18.439], [9.064, 1.537, 14.516], [0.571, 4.88, 15.871], [6.264, 8.709, 19.063], [7.153, 8.336, 14.648], [9.995, 7.525, 15.521], [1.049, 8.937, 19.075], [5.494, 6.388, 15.087], [9.711, 9.44, 13.97], [8.471, 1.586, 16.295], [7.28, 7.885, 12.29], [3.379, 0.712, 15.186], [5.149, 8.926, 13.017], [2.726, 3.483, 16.696], [8.306, 8.42, 15.945], [9.952, 8.291, 19.454], [9.739, 3.142, 19.069]]}, "run_times": ["melt and quench of 2 cells with the learned potential PET-MAD, 64 runs (171 atoms): 3,231 to 6,951 s each on 4 vCPUs (AMD EPYC).", "r²SCAN relaxation, 127 runs (171 atoms): 97 to 907 s each on 16 vCPUs (AMD EPYC, Intel Xeon).", "HSE06 single point, 4 runs (171 atoms): 388 to 1,281 s each on 16 vCPUs (AMD EPYC, Intel Xeon)."]}